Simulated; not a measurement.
{"formula": "Ir2Al3", "space_group": "P-3m1", "property": "plasma frequency and Fermi velocity", "method": {"name": "r²SCAN", "program": "The DFT code and BoltzTraP2 26.3.1", "known_error": "In our tests on 28 metals, its plasma frequencies missed the measured ones by 13% in the median and were mostly too high, most of all in the magnets Fe and FeSn, at 1.7 and 2.6 times the measured."}, "notes": ["BoltzTraP2 interpolated the bands from 306 irreducible k-points. The sums over the Fermi surface are at 300 K, without spin–orbit coupling. The plasma frequency is Drude's, unscreened. All electrons are taken to have one mean free path λ, which isn't calculated. Correlations that make electrons heavier are left out."], "structure": {"cell": {"a": 4.18, "c": 5.119}, "sites": [["Ir", "2d", "1/3", "2/3", 0.1561], ["Al", "1a", 0, 0, 0], ["Al", "2d", "1/3", "2/3", 0.6416]], "relaxed_in": "r²SCAN", "starting_structure": "a calculated one from the Alexandria database"}, "values": {"plasma_frequency_eV": 5.91, "rms_fermi_velocity_1e5_m_per_s": 6.08, "resistivity_times_mean_free_path_1e-16_ohm_m2": 9.54, "lowest_plasma_frequency_eV": 4.95, "highest_plasma_frequency_eV": 6.34, "resistivity_times_mean_free_path_along_best_axis_1e-16_ohm_m2": 8.42, "resistivity_times_mean_free_path_along_worst_axis_1e-16_ohm_m2": 13.0}, "ground_state": {"method": "r²SCAN", "program": "dft", "energy_above_hull_meV_per_atom": 93, "magnetic_order": "none"}, "notes_on_the_results": {"notes": ["The plasma frequency is 6.34 eV in the ab plane and 4.95 along c, with a root mean square of 5.91. On their own k-mesh, these sums have 0.56 states per eV and atom at the Fermi level.", "The resistivity times λ is 8.42 × 10⁻¹⁶ Ω m² in the ab plane and 13.0 along c, with a harmonic mean of 9.54."]}, "run_times": {"this_property": ["r²SCAN single point with band energies, 3 runs (5 atoms, 800 k-points): from 7 s (bands at 101 k-points) to 10 s (bands at 320 k-points) on 4 vCPUs, summing to 25 s.", "BoltzTraP2, band interpolation and Boltzmann transport, 2 runs (5 atoms, 3 bands): 10 s (101 irreducible k-points) and 11 s (306 irreducible k-points) on 4 vCPUs (AMD EPYC).", "Together these used 3.1 vCPU-minutes."]}}